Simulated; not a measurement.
{"formula": "SrCaMnNbO6", "space_group": "I-4m2", "property": "refractive index and optical absorption", "method": {"name": "r²SCAN+U by independent particles, moved to HSE06's gap, without excitons, local fields, phonons or spin–orbit coupling", "program": "dft", "known_error": "We have no test on magnets, and in our tests on 54 other crystals with direct gaps over 1.2 eV, it missed the refractive index measured below the gap by 3% on average."}, "notes": ["The onsets share the error of HSE06's gap. In our tests on 44 magnetic insulators of 3d metals, HSE06 missed the measured gap, mostly an edge of absorption, by 0.7 eV on average, and was usually too wide.", "The remaining notes are on the crystal's structure and ground state.", "In our tests on oxides, the gap in r²SCAN with a U missed measured ones by 0.5 eV on average, and was about as often too wide as too narrow.", "r²SCAN+U can choose the wrong magnetic order, or give one to a crystal that really has none.", "With a U, an order of the d orbitals can distort a crystal far more than it really does."], "caution": "Some of these results are doubtful; see the notes after them.", "structure": {"cell": {"a": 5.473, "c": 8.236}, "sites": [["Sr", "2a", 0, 0, 0], ["Ca", "2b", 0, 0, 0.5], ["Mn", "2c", 0, 0.5, 0.25], ["Nb", "2d", 0, 0.5, 0.75], ["O", "4f", 0, 0.5, 0.512], ["O", "8h", 0.2457, 0.7457, 0.25]], "relaxed_in": "r²SCAN+U (U = 1.7 eV on Mn)", "starting_structure": "a calculated one from the Materials Project"}, "values": {"refractive_index_at_long_wavelengths": 2.12, "electronic_permittivity": 4.48, "refractive_index_at_589_nm": 2.19, "refractive_index_at_589_nm_by_polarisation": {"across c": 2.24, "along c": 2.09}, "birefringence_at_long_wavelengths": 0.117, "birefringence_at_589_nm": 0.151, "abbe_number": null, "onset_of_direct_absorption_at_1_per_μm_eV": 2.83, "onset_above_band_gap_eV": 0.48, "onset_of_direct_absorption_at_10_per_μm_eV": 5.19, "direct_absorption_at_589_nm_per_μm": 0, "efficiency_of_an_ideal_solar_cell_0.5_μm_thick_by_direct_absorption_percent": 5.5}, "ground_state": {"method": "r²SCAN+U", "program": "dft", "energy_above_hull_meV_per_atom": 60, "magnetic_order": "antiferromagnetic"}, "notes_on_the_results": {"notes": ["Every transition is moved up by 1.61 eV, which makes the least direct gap 2.75 eV, as in HSE06. The band gap in HSE06 is 2.34 eV, and without phonons nothing is absorbed between the two.", "The transition across r²SCAN+U's least direct gap is weak: its Kane energy 2|p|²/m is 0.02 eV, as a mean over polarisations (0.00 across c and 0.05 along c). The first transition at that point whose mean Kane energy is 1 eV or more lies 2.18 eV higher.", "Some polarisation reaches 1 per μm at 2.81 eV, and at 3.15 eV all of them do, a spread of 0.33 eV. By axis, it is first reached at 2.81 eV across c and 3.15 eV along c.", "Up to 10 eV, the mean ε₂, smoothed by 0.1 eV, has peaks of 0.86 at 3.4 eV and 7.6 at 7.1 eV.", "The mean index rises by 0.0716 from 656 to 486 nm, for an Abbe number of 16.6, which doesn't count, since the crystal absorbs at or near those wavelengths.", "Sunlight (AM1.5G) offers 8.3 mA/cm² above the band gap of 2.34 eV, of which a film 500 nm thick on a mirror, with no reflection at its front, absorbs 3.0 by direct transitions. With only the radiative loss of a perfect absorber with that gap, a film's efficiency would be 5.5%. With so indirect a gap a real film also absorbs with a phonon's help, as silicon does, and could be far more efficient. That is as uncertain as the absorption near the edge.", "The shift exceeds the gap that it corrects, so the strength of the absorption near the edge is uncertain. Where that absorption is strong, the index is uncertain too, even at long wavelengths. In a magnet one shift for all transitions is crude, and those within an ion's own shell, which colour many such crystals, are missing.", "The order of its spins splits polarisations that the given structure makes alike, so the spread of the onsets is unsure, and the birefringence may owe something to that order.", "The remaining notes are on the crystal's structure and ground state.", "The crystal's relaxation began in space group F-43m with 10 atoms in the primitive cell, and didn't keep that symmetry.", "Another structure of this formula, one from the Materials Project in space group Cm, lies 41 meV per atom below the crystal."]}, "run_times": {"this_property": ["HSE06 single point (20 atoms, 32 k-points, spin-polarised): 39 s on 16 vCPUs (AMD EPYC).", "r²SCAN+U single point with independent-particle optics (20 atoms, 216 k-points, 180 bands, k·p interpolation between the k-points, spin-polarised): 2.1 min on 16 vCPUs (AMD EPYC).", "r²SCAN+U single point with independent-particle optics (20 atoms, 216 k-points, 1 k-point for the optics, 66 empty bands, spin-polarised): 90 s on 16 vCPUs (AMD EPYC).", "Together these used 68 vCPU-minutes."]}}